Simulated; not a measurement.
{"formula": "Mg3Sc2TaN6", "space_group": "C2/m", "property": "orbital make-up of the electronic states", "method": {"name": "r²SCAN, with Löwdin's projections of the states", "program": "our DFT code", "known_error": "In our tests on 61 crystals, our DFT code and VASP agreed within 0.05 eV on a centre and 1 point on a share nine times in ten, but another choice of orbitals often changes a share by 10 to 60% of itself, and typically moves a centre by 0.1 eV, or by 0.3 for an early metal's d and 0.7 for a metal's p."}, "notes": ["Our DFT code projects the states on free atoms' orbitals, made orthogonal by Löwdin's method, and our own script averages over energy, so counts and shares are approximate.", "A shell's centre is the mean energy of the middle 80% of its filled states, over all its element's atoms, and its marks are the means around their 10% and 90% points. Its count includes its share of the bonds, so a formally empty shell has one too.", "What a shell has below the lowest energy that is counted, as in the 2s bands of N, O and F, is left out, so its count can be short.", "Energies are from the Fermi level, and states are counted down to −12 eV. A shell may have gaps between its marks, so its centre is a mean and needn't be a level. Weight in a distant band can pull a mark far out, and the centre too.", "Densities of states are of both spins, and are converged to about 5%, except beside narrow peaks and in dips. Those at the Fermi level are averaged over about 0.1 eV, so beside a steep edge they take in its tail.", "The rest of the states lies in shells that aren't named, such as most elements' outer s, or in no orbital, as between the atoms. Most metals' empty p shells aren't projected on, so their neighbours' counts and shares take in part of that weight.", "The d shell of Sc is wide enough to take in part of the neighbours' states, so its weight in the filled states and at the Fermi level can be too high.", "These states are calculated without spin–orbit coupling, which would split Ta 5d."], "structure": {"cell": {"a": 5.437, "b": 9.413, "c": 5.374, "beta": 109.8}, "sites": [["Mg", "2a", 0, 0, 0], ["Mg", "4g", 0, 0.3323, 0], ["Sc", "4h", 0, 0.1666, 0.5], ["Ta", "2d", 0, 0.5, 0.5], ["N", "4i", 0.2588, 0, 0.7347], ["N", "8j", 0.2395, 0.3399, 0.7385]], "relaxed_in": "r²SCAN", "starting_structure": "a calculated one from the Alexandria database"}, "values": {"filled_shells": {"Sc 3d": {"electrons_per_atom": 1.4, "centre_eV": -2.28, "lower_mark_eV": -4.3, "upper_mark_eV": -0.8}, "Ta 5d": {"electrons_per_atom": 2.7, "centre_eV": -3.31, "lower_mark_eV": -4.5, "upper_mark_eV": -1.7}, "N 2p": {"electrons_per_atom": 4.5, "centre_eV": -2.06, "lower_mark_eV": -4.1, "upper_mark_eV": -0.5}}, "states_at_the_fermi_level_per_eV_per_atom": 0.28, "mean_states_per_eV_per_atom_in_ranges_from_the_fermi_level": {"−1.5 to 0 eV": 0.71, "−0.3 to 0 eV": 0.44, "0 to 0.3 eV": 0.21, "0 to 1.5 eV": 0.056}, "shares_at_the_fermi_level_percent": {"N 2p": 92, "Sc 3d": 3, "Ta 5d": 2, "the rest": 3}, "states_at_the_fermi_level_per_eV_per_atom_of_its_element": {"Sc 3d": 0.054, "Ta 5d": 0.055, "N 2p": 0.52}}, "ground_state": {"method": "r²SCAN", "program": "our DFT code", "energy_above_hull_meV_per_atom": 76, "magnetic_order": "none"}, "notes_on_the_results": {"notes": ["Within 1.5 eV of the Fermi level the density of states, per eV and atom and averaged over about 0.1 eV, is highest (0.94) at −1.15 eV. Within 1.5 eV of the Fermi level it is lowest (0.000) at +1.35 eV.", "The remaining notes are on the crystal's structure and ground state.", "The ground state's Fermi level lies about 0.5 eV below a gap of about 1.7 eV, with 1 hole between them for every 12 atoms."]}, "run_times": {"this_property": ["Our DFT code, r²SCAN single point with density of states (12 atoms, 448 k-points, 2,925-point k-mesh for the density of states): 34 s on 16 vCPUs (AMD EPYC)."]}}